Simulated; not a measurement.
{"formula": "Cs2Ge2S5", "space_group": "C2/c", "property": "orbital make-up of the electronic states", "method": {"name": "r²SCAN+rVV10, with Löwdin's projections of the states", "program": "our DFT code", "known_error": "In our tests on 61 crystals, our DFT code and VASP agreed within 0.05 eV on a centre and 1 point on a share nine times in ten, but another choice of orbitals often changes a share by 10 to 60% of itself, and typically moves a centre by 0.1 eV, or by 0.3 for an early metal's d and 0.7 for a metal's p."}, "notes": ["Our DFT code projects the states on free atoms' orbitals, made orthogonal by Löwdin's method, and our own script averages over energy, so counts and shares are approximate.", "A shell's centre is the mean energy of the middle 80% of its filled states, over all its element's atoms, and its marks are the means around their 10% and 90% points. Its count includes its share of the bonds, so a formally empty shell has one too.", "Energies are from the valence-band top, and states are counted down to −17 eV. A shell may have gaps between its marks, so its centre is a mean and needn't be a level. Weight in a distant band can pull a mark far out, and the centre too.", "The shares of the highest filled and the lowest empty state are means over any states that are degenerate with them. Those within 0.3 eV can differ, since a flatter band nearby can outweigh that state.", "The rest of the states lies in shells that aren't named, such as most elements' outer s, or in no orbital, as between the atoms. At the lowest empty state it is so large that the named shells are a poor description. Most metals' empty p shells aren't projected on, so their neighbours' counts and shares take in part of that weight.", "The empty d shell of Cs isn't projected on, so the other atoms' shares take in part of that weight.", "These states are calculated without spin–orbit coupling, which would split Cs 5p.", "The remaining notes are on the crystal's structure and ground state.", "The gap in r²SCAN+rVV10 is typically 20 to 30% too narrow, by our tests."], "values": {"filled_shells": {"Cs 5p": {"electrons_per_atom": 6.0, "centre_eV": -7.25, "lower_mark_eV": -7.5, "upper_mark_eV": -6.9}, "Ge 4s": {"electrons_per_atom": 1.2, "centre_eV": -9.93, "lower_mark_eV": -14.2, "upper_mark_eV": -5.8}, "Ge 4p": {"electrons_per_atom": 2.2, "centre_eV": null, "lower_mark_eV": null, "upper_mark_eV": -2.2}, "S 3p": {"electrons_per_atom": 4.7, "centre_eV": -1.8, "lower_mark_eV": -5.4, "upper_mark_eV": -0.3}}, "shares_within_0.3_eV_of_the_valence_band_top_percent": {"S 3p": 96, "the rest": 4}, "shares_within_0.3_eV_of_the_conduction_band_bottom_percent": {"S 3p": 47, "Ge 4s": 30, "Ge 4p": 6, "the rest": 17}, "shares_of_the_highest_filled_state_percent": {"S 3p": 97, "the rest": 3}, "shares_of_the_lowest_empty_state_percent": {"S 3p": 34, "Ge 4s": 26, "Ge 4p": 1, "the rest": 40}}, "structure": {"cell": {"a": 15.642, "b": 15.832, "c": 9.477, "beta": 107.64}, "sites": [["Cs", "8f", 0.1349, 0.0695, 0.1443], ["Cs", "8f", 0.1524, 0.3635, 0.376], ["Ge", "8f", 0.0648, 0.2044, 0.6227], ["Ge", "8f", 0.1069, 0.3693, 0.9009], ["S", "4e", 0, 0.5488, 0.25], ["S", "4e", 0, 0.8817, 0.25], ["S", "8f", 0.0438, 0.2832, 0.0298], ["S", "8f", 0.1149, 0.1307, 0.4778], ["S", "8f", 0.1721, 0.2858, 0.7687], ["S", "8f", 0.2065, 0.443, 0.0524]], "relaxed_in": "r²SCAN+rVV10", "starting_structure": "a measured one from the Crystallography Open Database"}, "ground_state": {"method": "r²SCAN+rVV10", "program": "our DFT code", "energy_above_hull_meV_per_atom": 0, "magnetic_order": "none"}, "notes_on_the_results": {"notes": ["Part of Ge 4p lies far down, among the s bands, which pull its lower mark down to −12.7 eV, and can pull its centre too, which comes out at −6.01 eV, so neither is given as a value.", "The highest energy at which Cs 5p holds most of the states is −6.84 eV, and the next band begins 1.05 eV above that."]}, "run_times": {"this_property": ["Our DFT code, r²SCAN+rVV10 single point with density of states (36 atoms, 3×3×3 k-mesh, 150-point k-mesh for the density of states): 3.8 min on 16 vCPUs (AMD EPYC)."]}}